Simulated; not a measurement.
{"property": "binding energies and charge levels of a defect pair", "host": "zinc-blende GaAs", "formula": "GaAs", "space_group": "F-43m", "defect": "Si on a site of As next to Te on a site of As", "symbol": "Si_As–Te_As", "method": "The defects' values and the gaps are calculated by DFT, and not measured. The main ones are the hybrid HSE06's, with r²SCAN's beside them where those were obtained. The program is the DFT code, a plane-wave PAW code, at 420 eV, with one mean-value k-point in each supercell. In every functional the cell is held at r²SCAN's lattice, and the host's sites and the distances between them are r²SCAN's. At each charge r²SCAN relaxed many starts in the small cell (sites, bonds made or broken, spins and random moves), and the best of those in the main cell. HSE06 then relaxed the best few at the charges that might be stable, with further starts where a carrier might settle on one atom. In the main cell the lowest states' energies add r²SCAN's change from that k-point to a 2×2×2 mesh. Charged cells have Kumagai and Oba's correction (Phys. Rev. B 89, 195205), by our own code, with the static permittivity. Band edges are the perfect crystal's in the same functional, a hybrid's from a coarse mesh plus r²SCAN's change to a fine one, and they aren't shifted to the measured gap. As a check of the size, r²SCAN's lowest structures were relaxed again in the large cell. There is no spin–orbit coupling, dispersion term or vibrational energy. Each run's spin is collinear and fixed. Open shells with no net spin were tried only on dangling bonds in a covalent crystal, or where some moments had turned over by themselves. Holes on separate anions were mostly tried only with parallel spins, so their net spin is undecided.", "known_error": "Against 60 measured levels of pairs, most of them in Si and none a deep one in an oxide, this method's HSE06 missed by 0.09 eV on average and by at most 0.42, so close levels or spins may be in the wrong order, and 14 of the 60 came out metastable or at or beyond a band's edge. Against 18 measured binding energies HSE06 missed by 0.21 eV on average and by at most 0.74, nearly always binding too strongly. Other functionals' values weren't checked against measurements. Levels in wide-gap oxides and nitrides are probably less sure, since they move with the share of exact exchange. The large cell moved about 95% of r²SCAN's levels and bindings by 0.09 eV or less, though it tends to move a layered host's further. Searching 61 defects again, with three times the random moves, found a lower state in HSE06 for 5 of them, by 0.2 to 0.5 eV, and at 7 of 183 stable charges.", "definitions": "The two parts are nearest neighbours of their kinds of site, and an interstitial lies beside its partner or on an atom beside it. A binding energy is the separate parts' energy less the pair's, so it's positive where they attract. At a fixed charge the parts share it in the cheapest way that their counted states allow, which may leave a hole (h⁺) or an electron (e⁻) to the crystal. At a given Fermi level each has its own stable charge, and electrons come and go at that level. A neutral defect is the lowest of its neutral state and its charged ones with their carriers given to the crystal, at the band's edge or self-trapped. Each charge has the lowest sites, shape and spin that were found for it, so a level may join states on unlike sites. Levels are thermodynamic. Stable charges, structures and unlabelled values are HSE06's. A level at or just beyond an edge is of a localised state, and may lie inside the real gap, above all where HSE06's is too narrow. Another functional's values are for the same charges, from its own valence band, and may lie outside its own gap. They're left out where no such state was obtained in it, or its lowest isn't counted. A state isn't counted if a carrier has over 30% of its weight spread on the far half of the atoms, so shallow, hydrogen-like levels are missing, and such a donor or acceptor shows as charged across the gap. Nor is one in which the host breaks down at an extreme charge, by joining its anions with more holes than the parts bring or by further atoms leaving their sites, though most that have a milder charge's shape do count, as do most pairs with v_O at +2. Such states weren't searched in full. A state's energy is its cell's less the perfect cell's, with its electrons exchanged at the valence band's top and no reservoir for its atoms. Its nearest atoms are in Å from its middle. An atom's moment is the spin in its share of the cell, which can be a neighbour's dangling bond's. A small v is a vacancy.", "notes_with_values_in_HSE06_unless_they_name_another_method": [], "band_gap_eV": {"HSE06": 1.35, "r2SCAN": 0.96}, "binding_energies": {"at_fixed_charge": [{"reaction": "Si_As(-1) + Te_As(+1) → Si_As–Te_As(0)", "binding_eV": {"HSE06": 0.29, "r2SCAN": 0.29, "r2SCAN_in_the_large_cell": 0.28}}], "by_fermi_level_in_HSE06": [{"fermi_level": "the valence band's top", "reaction": "Si_As(-1) + Te_As(+1) → Si_As–Te_As(0)", "binding_eV": {"HSE06": 0.29}}, {"fermi_level": "mid-gap", "reaction": "Si_As(-1) + Te_As(+1) → Si_As–Te_As(0)", "binding_eV": {"HSE06": 0.29}}, {"fermi_level": "the conduction band's bottom", "reaction": "Si_As(-1) + Te_As(+1) → Si_As–Te_As(0)", "binding_eV": {"HSE06": 0.29}}], "between_neutral_defects_in_HSE06": {"binding_eV": {"HSE06": 1.64}, "with_their_carriers_in_the_crystal": ["Si_As(-1)", "Te_As(+1)"]}, "further_apart_in_r2SCAN": {"charge": 0, "about": "Some pairings beyond nearest neighbours, on the nearest pair's kinds of site, each relaxed once at its spin, with no search. A negative energy means that it's bound more strongly.", "pairings": [{"sites_apart_Å": 5.67, "energy_above_the_nearest_pair_eV": {"r2SCAN": 0.08}}]}}, "stable_charges_in_HSE06": [0], "charge_transition_levels": [], "parts_alone": {"Si_As": {"stable_charges_in_HSE06": [-1], "charge_transition_levels": []}, "Te_As": {"stable_charges_in_HSE06": [1], "charge_transition_levels": []}}, "states": [{"method": "HSE06, with r²SCAN's change to the finer mesh in its energy", "charge": 0, "stable_for_fermi_levels_eV": [0.0, 1.35], "net_spin_μB": 0, "structure": "One Si lies on a 4-fold site of As, with 4 Ga at 2.36 to 2.38 Å. One Te lies on a 4-fold site of As, with 4 Ga at 2.66 to 2.71 Å. Those two atoms are 4.05 Å apart.", "energy_eV": {"HSE06": 2095.256}, "of_which_Kumagai_Oba_correction_eV": 0, "nearest_atoms": ["Si 1.43 -1.43 -0.02", "Te -1.43 1.43 0.02", "Ga 0.16 -0.16 1.52", "Ga 2.79 -0.03 -1.36", "Ga 0.03 -2.79 -1.36", "Ga 2.79 -2.79 1.38", "Ga -2.97 2.98 1.54", "Ga 0.11 2.96 -1.54", "Ga -2.96 -0.11 -1.54"]}], "search": {"charges_tried": [-2, -1, 0, 1, 2], "r2SCAN_relaxations_in_the_small_cell": 232, "r2SCAN_relaxations_in_the_main_cell": 13, "HSE06_relaxations": 1}, "host_crystal": {"lattice": "relaxed in r²SCAN", "primitive_cell_Å": ["2.8335 -2.8335 0.0000", "-2.8335 0.0000 -2.8333", "2.8335 2.8335 0.0000"], "atoms_Å": ["Ga 0.0000 0.0000 0.0000", "As 1.4167 -1.4167 -1.4167"], "static_permittivity_in_r2SCAN_xx_yy_zz": [13.6, 13.6, 13.6], "supercells": {"small": {"atoms": 64, "nearest_image_Å": 11.3}, "main": {"atoms": 216, "nearest_image_Å": 17.0, "matrix": [[3, 6, 3], [3, 0, 3], [3, 0, -3]], "k_point": [0.23, -0.23, -0.25]}, "large": {"atoms": 440, "nearest_image_Å": 23.7}}}, "run_times": ["search of many r²SCAN relaxations, four at a time, in the small cell, 9 runs (64 atoms): 625 to 3,603 s each on 16 vCPUs (AMD EPYC).", "r²SCAN relaxation, in the main cell: 72 s on 32 vCPUs (AMD EPYC).", "r²SCAN relaxation, in the main cell, 14 runs: 7 to 18 s each on one H100.", "HSE06 band edges, in the primitive cell (2 atoms): 15 s on 32 vCPUs (AMD EPYC).", "r²SCAN band edges, in the primitive cell, 2 runs (2 atoms): 6 to 25 s each on 32 vCPUs (AMD EPYC).", "HSE06 relaxation, in the main cell, 2 runs: 16 to 20 s each on one H100.", "r²SCAN single point, in the main cell on 2×2×2 k-points: 273 s on 32 vCPUs (AMD EPYC).", "r²SCAN single point, in the main cell on 2×2×2 k-points, 6 runs: 12 s each on one H100.", "r²SCAN single point, in the main cell: 5 s on one H100.", "r²SCAN relaxation, in the large cell, 2 runs: 14 to 19 s each on one H100."]}